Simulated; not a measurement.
{"formula": "Mn2VAl", "space_group": "Fm-3m", "property": "relaxed structure and ground state", "method": {"name": "revPBE+D3", "program": "dft", "in_general": "The crystal is relaxed with density functional theory in a plane-wave PAW code, using revPBE+D3, with spin. That is revPBE, a GGA functional, with the D3(BJ) correction for dispersion forces. DFT starts from a learned potential's guess (PET-MAD or PET-OMat) where that lies near the starting structure, and from the starting structure too where the guess goes far. A few collinear magnetic orders are tried wherever a moment survives, and the relaxation keeps the starting symmetry unless such an order lowers it. All this is at 0 K, for perfectly ordered crystals, without zero-point energy, spin–orbit coupling or a Hubbard U."}, "values": {"volume_Å3_per_atom": 11.74, "density_g_per_cm3": 6.64, "formation_energy_eV_per_atom": -0.35, "band_gap_eV": 0.0, "magnetic_order": "ferrimagnetic", "net_spin_moment_μB_per_formula_unit": 1.99, "largest_atomic_spin_moment_μB": 1.33}, "structure": {"cell": {"a": 5.728}, "sites": [["Mn", "8c", 0.25, 0.25, 0.25], ["V", "4a", 0, 0, 0], ["Al", "4b", 0.5, 0.5, 0.5]], "relaxed_in": "revPBE+D3", "starting_structure": "a calculated one from the Materials Project", "before_relaxation": {"space_group": "Fm-3m", "cell": {"a": 6.061}, "sites": [["Mn", "8c", 0.25, 0.25, 0.25], ["V", "4a", 0, 0, 0], ["Al", "4b", 0.5, 0.5, 0.5]]}}, "notes_on_the_results": {"notes": ["Relaxed Mn₂VAl: space group Fm-3m, 4 atoms in the primitive cell, 11.74 Å³ per atom, 6.64 g/cm³", "Neighbours: Mn has 4 Al at 2.48 Å, 4 V at 2.48 Å and 6 Mn at 2.86 Å. V has 8 Mn at 2.48 Å and 6 Al at 2.86 Å. Al has 8 Mn at 2.48 Å and 6 V at 2.86 Å.", "Formation energy: −0.350 eV per atom, from antiferromagnetic γ-Mn (space group I4/mmm, not its usual form), bcc V (space group Im-3m) and fcc Al (space group Fm-3m).", "Magnetism: ferrimagnetic, with a net moment of 1.99 μB per formula unit (μ₀M = 0.494 T). Spins are opposed in all of the Mn–V pairs at 2.48 Å and in none of the Mn–Mn pairs at 2.86 Å. The moments within atomic spheres, whose radii are about 0.4 of each atom's shortest bond and so grow with it, are Mn 1.33, V −0.67 μB.", "This is the lowest state found from 14 collinear starts. On the structure relaxed from parallel spins, rougher runs with fewer k-points give the states these energies in meV per Mn or V atom, by the share of pairs that are opposed: this order (all of Mn–V at 2.48 Å and none of Mn–Mn at 2.86 Å), 0; 3/4 of Mn–V at 2.48 Å and half of Mn–Mn at 2.86 Å (1.0 μB on Mn and 0.2 μB on V), +49; 2/3 of Mn–Mn at 2.86 Å (0.9 μB on Mn and no moment on V), +59. Some spins of a parallel start turned over by themselves, so there is no relaxed parallel state to compare with. The list leaves out further states, from +74 up.", "Band gap (revPBE+D3): none, so it is a metal. The density of states at the Fermi level, averaged over about 0.1 eV, is 0.70 per eV per atom. Its spin polarisation is 95%, in favour of the minority spin. It isn't a half-metal: the majority spin has a gap of 0.44 eV, but the Fermi level lies 0.07 eV below it."]}, "run_times": {"this_calculation": ["revPBE+D3 single point, 7 runs (spin-polarised): from 3 s to 14 s (both of those: 4 atoms, 9×9×9 k-mesh, light settings) on 4 vCPUs, summing to 53 s.", "revPBE+D3 single point (8 atoms, 432 k-points, spin-polarised, light settings): 23 s on 16 vCPUs (AMD EPYC).", "revPBE+D3 relaxation, 3 runs (spin-polarised): from 6 s (4 atoms, 9×9×9 k-mesh, 5 steps) to 15 s (8 atoms, 392 k-points, 7 steps) on 4 vCPUs (Intel Xeon), summing to 36 s.", "revPBE+D3 single point, 12 runs: from 3 s (4 atoms, 9×9×9 k-mesh, light settings) to 10 s (8 atoms, 864 k-points, spin-polarised) on 4 vCPUs, summing to 68 s.", "revPBE+D3 single point with band energies, 2 runs (4 atoms, 17×17×17 k-mesh, spin-polarised): 6 s (bands at 5 k-points) and 11 s (bands at 145 k-points) on 4 vCPUs.", "s-dftd3, D3 dispersion energies at several volumes (4 atoms): 1 s on 4 vCPUs (Intel Xeon).", "Together these used 18 vCPU-minutes."]}}